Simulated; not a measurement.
{"formula": "NiIrGaAl", "space_group": "P4mm", "property": "optical response and colour of a metal", "method": {"name": "r²SCAN", "program": "dft", "known_error": "In our tests on 21 metals, its reflectance near 633 nm missed the measured one by 4 percentage points in the median, but by 19 to 28 in copper, TiN and AuAl₂, and in an earlier test by 38 in VN."}, "notes": ["The spectrum is that of independent particles, without local fields or spin–orbit coupling. The free electrons' damping isn't calculated, but taken as 0.1 eV. The transitions between bands are smeared by 0.1 eV, and their lifetimes, which would smooth peaks and dips, are left out.", "A reflectance is a flat surface's at normal incidence, and the colour is that of its mirror reflection in daylight. They and ε are means over polarisations. The film is free-standing and has that mean ε, and the sunlight is AM1.5G. The sphere is far smaller than the wavelength, and a value for a range is a mean over photon energy. The dip is the lowest clear local minimum from 390 to 750 nm, and its place is only rough.", "The lowest plasmon is taken as the first energy at which ε₁ rises through zero with an ε₂ under 2, or under 5 if that zero is sharp. The strongest peak of energy loss can lie far higher. Over 8 eV ε₁ often grazes zero, so the plasmon can be many eV wide, and another zero could have counted. Its energy hasn't been tested against measurement."], "values": {"unscreened_plasma_energy_of_free_electrons_eV": 5.09, "polarisation_of_plasmon_and_onset": "none, as they are those of the mean ε", "lowest_plasmon_eV": 20.83, "interband_onset_eV": null, "reflectance_percent": {"450 nm": 37, "550 nm": 42, "633 nm": 51, "650 nm": 55}, "permittivity_at_633_nm": {"ε1": -3.4, "ε2": 10}, "dip_in_reflectance": {"wavelength_nm": 470, "reflectance_percent": 37}, "interband_ε2": {"0.5 eV": 52, "0.75 eV": 35, "1 eV": 21, "1.25 eV": 26, "1.5 eV": 23, "2 eV": 9.7, "3 eV": 11, "5 eV": 7.8}, "plasmonic_quality_−ε1/ε2_at_633_nm": 0.34, "colour_CIELAB": {"L*": 71, "a*": 4, "b*": 7, "C*": 8}, "sunlight_absorbed_by_an_opaque_piece_percent": 43, "daylight_through_a_10_nm_film_percent": 40, "width_of_hyperbolic_range_eV": 0.0, "absorption_of_a_small_sphere_in_water_um2_per_um3": {"400 to 700 nm": 19, "700 to 1350 nm": 6.1}, "mean_interband_ε2_from_800_to_2500_nm": 30}, "structure": {"cell": {"a": 2.942, "c": 5.898}, "sites": [["Ni", "1a", 0, 0, 0], ["Ir", "1a", 0, 0, 0.4962], ["Ga", "1b", 0.5, 0.5, 0.7695], ["Al", "1b", 0.5, 0.5, 0.2389]], "relaxed_in": "r²SCAN", "starting_structure": "a calculated one from the Alexandria database"}, "ground_state": {"method": "r²SCAN", "program": "dft", "energy_above_hull_meV_per_atom": 101, "magnetic_order": "none"}, "notes_on_the_results": {"notes": ["The free electrons' plasma energy is 5.09 eV (5.0 across c and 5.2 along c). The mean ε₁ first rises through zero at 2.15 eV, but with an ε₂ of 10 that is too damped to count as a plasmon. The lowest zero that is sharp, or has little loss, is the plasmon at 20.83 eV.", "Up to 8 eV, the mean ε₂ of the transitions between bands has local peaks of 12 at 3.2 eV and 11 at 7.1 eV. It is already over 1 at 0.3 eV, the lowest energy that is looked at, so no onset is given. A clear window, in which it stays under 1 just above the plasmon, is looked for only where the plasmon lies under 5 eV.", "Between 0.5 and 5 eV, a small sphere of it in water absorbs with its most prominent peak at 2.00 eV, where its cross-section for each volume is 21 μm² per μm³ and ε is −2.1 + 8.7i for the polarisation that absorbs most. By 5 eV that cross-section has risen further, to 39. The sphere's plasmon needs ε₁ near −3.5 and a small ε₂.", "From 6.91 eV to 7.18 eV, ε₁ is negative for one polarisation and positive for another, and that is the widest of several such stretches. But to count as hyperbolic it has to be larger in size than ε₂ in both, and no such range is 0.05 eV wide. Within that stretch it comes nearest at 7.17 eV, where ε is 0.26 + 12i across c and −0.14 + 9.5i along c."]}, "run_times": {"this_property": ["r²SCAN single point with independent-particle optics (4 atoms, 1,152 k-points, 53 bands, k·p interpolation between the k-points): 64 s on 4 vCPUs (Intel Xeon)."]}}